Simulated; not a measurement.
{"formula": "NbN", "space_group": "Fm-3m", "property": "barrier to an atom's migration", "of": {"atom": "N", "mechanism": "interstitial", "path": "the easiest"}, "method": {"name": "a search for hops in the learned potential PET-MAD, which gave no path to be calculated in r²SCAN", "program": "UPET 0.3.1 and ASE 3.30", "known_error": "For self-interstitials in our tests, plain r²SCAN was within 0.06 eV of the measured barrier in four pure metals, and 0.8 eV above it in platinum."}, "notes": ["Within one search, any second potential only recalculates the energies, with no atom moved, and its figures aren't given here.", "The remaining notes are on the crystal's structure and ground state.", "A real form can lie above another if it is made at high pressure or temperature. DFT can also misrank two forms, as r²SCAN puts rutile above anatase, and hcp Co above bcc."], "caution": "The crystal's structure or ground state is in some doubt; see the notes after the results.", "values": {"barrier_eV": null}, "structure": {"cell": {"a": 4.411}, "sites": [["Nb", "4a", 0, 0, 0], ["N", "4b", 0.5, 0.5, 0.5]], "relaxed_in": "r²SCAN", "starting_structure": "a measured one from the Crystallography Open Database"}, "ground_state": {"method": "r²SCAN", "program": "dft", "energy_above_hull_meV_per_atom": 231, "magnetic_order": "none"}, "notes_on_the_results": {"notes": ["No barrier is given, since the perfect crystal is unstable in the learned potential PET-MAD: relaxed from small random shifts, its atoms end up to 0.2 Å from their sites, and its energy falls by 46 meV per atom, which is too far for the search to follow hops between those sites. That rests on structures that the potential relaxed and DFT didn't.", "The remaining notes are on the crystal's structure and ground state.", "The crystal lies 231 meV per atom above another structure of this formula, one built by analogy with a form of TaN, in space group P-62m.", "Another structure of this formula, one from the Materials Project in space group P-6m2, lies 225 meV per atom below the crystal."]}, "run_times": {"this_property": ["The learned potential PET-MAD, relaxations and nudged elastic bands for an interstitial's hops, unfinished (55 atoms): 40 s on 16 vCPUs (AMD EPYC)."]}}